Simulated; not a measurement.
{"formula": "CaCu2O2", "space_group": "I4_1/amd", "property": "elastic stiffness", "method": {"name": "r²SCAN, from the stresses under strains of about 1% with the atoms relaxed, at 0 K", "program": "dft", "known_error": "In our tests of r²SCAN on semiconductors and insulators without moments, the bulk modulus was typically 6% from the measured one (167 crystals), and the shear modulus 4%, mostly too high (57)."}, "notes": ["The constants are the independent ones, in Voigt's notation, with x along a and y in the plane of a and b.", "The first three moduli are a polycrystal's, as Hill's means of Reuss's and Voigt's bounds, and they give the sound speeds and the Debye temperature. The hydrostatic bulk modulus is a single crystal's, in the limit of zero pressure. The minimum conductivity is Cahill's estimate of what vibrations alone would carry in the same solid fully disordered, at high temperature, and isn't the crystal's.", "An elastically stable crystal can still have unstable vibrations.", "The remaining notes are on the crystal's structure and ground state.", "r²SCAN binds monovalent Cu in oxides too weakly against divalent Cu and the metal, by about 0.1 eV for each Cu atom in our test against measurement. So it makes Cu₂O unstable against CuO and Cu, though the real one is stable.", "r²SCAN puts Cu's and Ag's filled d levels too high, so such a compound's gap is typically 0.8 to 1.5 eV too narrow, and can close."], "values": {"bulk_modulus_GPa": 91.8, "shear_modulus_GPa": 30.9, "young_modulus_GPa": 83.4, "poisson_ratio": 0.35, "elastically_stable": true, "elastic_constants_GPa": {"C11": 108, "C12": 50.2, "C13": 90.4, "C33": 268, "C44": 27.3, "C66": 24.9}, "density_g_per_cm3": 5.07, "hydrostatic_bulk_modulus_GPa": 78.4, "bulk_modulus_bounds_GPa": [78.4, 105], "shear_modulus_bounds_GPa": [29.1, 32.8], "universal_anisotropy_index": 0.97, "bulk_over_shear_modulus": 2.97, "young_moduli_along_x_y_z_GPa": [72.6, 72.6, 165], "linear_compressibilities_along_x_y_z_per_TPa": [6.81, 6.81, -0.86], "longitudinal_sound_speed_km_per_s": 5.12, "transverse_sound_speed_km_per_s": 2.47, "mean_sound_speed_km_per_s": 2.78, "debye_temperature_K": 351, "minimum_lattice_thermal_conductivity_W_per_m_K": 1.0}, "structure": {"origin_choice": 2, "cell": {"a": 5.247, "c": 9.484}, "sites": [["Ca", "4a", 0, 0.75, 0.125], ["Cu", "8d", 0, 0, 0.5], ["O", "8e", 0, 0.25, 0.1141]], "relaxed_in": "r²SCAN", "starting_structure": "a calculated one from the Materials Project"}, "ground_state": {"method": "r²SCAN", "program": "dft", "energy_above_hull_meV_per_atom": 71, "magnetic_order": "none"}, "run_times": {"this_property": ["r²SCAN relaxation in a fixed cell for the elastic constants, 5 runs (10 atoms, 128 k-points): from 11 s (3 steps) to 51 s (5 steps) on 4 vCPUs, summing to 2.1 min."]}}